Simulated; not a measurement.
{"formula": "SmTbNBr3", "space_group": "C2/m", "property": "relaxed structure and formation energy", "method": {"name": "r²SCAN+rVV10", "program": "our DFT code"}, "notes": ["A learned potential took the relaxation's first steps, and DFT finished it. No distortion of lower symmetry was looked for, except any that an order of spins or orbitals brings, so the crystal may be unstable against one.", "The hull is built from a list of measured and predicted phases of these elements, in the same method. Most of those were relaxed by a learned potential and then loosely by DFT, which in a few left the potential's cell as it was.", "A label such as Br1 counts that element's sites, in the structure's order.", "Our list of phases has no other structure of this formula, so none was compared.", "Sm and Tb are calculated as trivalent, with their 4f electrons held in the core, so those moments and levels are left out. Their PAW files are pslibrary's, regenerated with an added f projector that was set by agreement with VASP.", "Holding 4f in the core leaves false steps in formation energy from one lanthanide to the next. The energy above the hull mostly cancels these steps. A frozen 4f shell overstates the lanthanides' contraction. In our r²SCAN tests against measured cells, insulators' volumes were typically 2% too large with Pr or Nd and 1 to 2% too small with Dy to Tm, against 0.5% too large with Y, La or Lu. Sm's empty 4f level may really lie below the conduction band, and narrow the gap.", "The gap in r²SCAN+rVV10 is usually too narrow, unless a real 4f level lies inside it."], "structure": {"cell": {"a": 16.774, "b": 3.921, "c": 11.054, "beta": 120.51}, "sites": [["Sm", "4i", 0.1348, 0, 0.2872], ["Tb", "4i", 0.418, 0, 0.0449], ["N", "4i", 0.4274, 0, 0.8484], ["Br", "4i", 0.0515, 0, 0.7426], ["Br", "4i", 0.2252, 0, 0.115], ["Br", "4i", 0.3399, 0, 0.4843]], "relaxed_in": "r²SCAN+rVV10", "before_relaxation": {"source": "a calculated one from the Open Quantum Materials Database", "space_group": "C2/m", "cell": {"a": 18.476, "b": 3.952, "c": 11.747, "beta": 124.68}, "sites": [["Sm", "4i", 0.1361, 0, 0.2852], ["Tb", "4i", 0.4259, 0, 0.04], ["N", "4i", 0.4265, 0, 0.8486], ["Br", "4i", 0.0392, 0, 0.7523], ["Br", "4i", 0.2133, 0, 0.1161], ["Br", "4i", 0.3327, 0, 0.4893]]}}, "values": {"formation_energy_eV_per_atom": -2.133, "energy_above_hull_meV_per_atom": 5, "band_gap_eV": 2.02, "gap_is_direct": false, "least_direct_gap_eV": 2.57, "density_g_per_cm3": 5.97, "volume_Å3_per_atom": 26.1, "magnetic_order_without_4f_moments": "none", "dimensions_of_bonding": 3, "is_polar": false, "nearest_neighbours_Å": {"Tb–N": 2.24, "Sm–N": 2.36, "Tb–Br": 2.9, "Sm–Br": 2.97}, "neighbours": {"Sm": "2 N at 2.36 Å (112° apart) and 5 Br at 2.97 to 3.05 Å", "Tb": "2 N at 2.24 and 2.26 Å (83° apart), 5 Br (4 at 2.90 and 1 at 3.69 Å) and 1 Tb at 3.36 Å", "N": "2 Tb at 2.24 and 2.26 Å and 2 Sm at 2.36 Å", "Br1": "2 Tb at 2.90 Å and 1 Sm at 2.97 Å", "Br2": "3 Tb (2 at 2.90 and 1 at 3.69 Å) and 1 Sm at 2.98 Å", "Br3": "3 Sm (1 at 3.00 and 2 at 3.05 Å)"}, "shortest_distances_of_other_pairs_Å": {"Sm–Tb": 3.79, "Sm–Sm": 3.92}, "lowest_mixture_of_other_formulas": [{"formula": "Sm2NBr3", "space_group": "P-1", "share_of_atoms": 0.5, "formation_energy_eV_per_atom": -2.127, "structure_is_by_analogy": true}, {"formula": "Tb2NBr3", "space_group": "P-1", "share_of_atoms": 0.5, "formation_energy_eV_per_atom": -2.149, "structure_is_by_analogy": true}], "energy_above_that_mixture_meV_per_atom": 5}, "notes_on_the_results": {"notes": ["Through its 2 N and 5 Br, Sm shares edges with 4 Sm and 4 Tb, and a corner with 1 Tb. Through its 2 N and 5 Br, Tb shares edges with 4 Sm and 5 Tb, and a corner with 1 Sm.", "The crystal's strongest bonds, judged by their lengths, formed layers before its relaxation, and now form a three-dimensional network. A bond that joins them, Tb–Br, has shortened from 4.50 to 3.69 Å.", "The formation energy is relative to rhombohedral Sm, hcp Tb (taken without spin, though weak 5d moments would lower that metal by about 20 meV per atom in r²SCAN with 4f frozen), N₂ molecules and solid Br₂.", "No moments survive from a start with parallel spins.", "The band gap is indirect, from the zone-boundary point k = (0.5, 0.5, 0) to the zone-boundary point k = (1, 0, 0). The least direct gap lies at a point near k = (0.78, 0, −0.1). Here k is in the reciprocal axes of the conventional cell."], "on_the_method": {"known_error": "On compounds with a large volume per atom in our tests, it missed measured formation enthalpies by 0.06 eV per atom and volumes by 1.7% on average. Its competing phases and elements may have used any of our builds. Put on one zero, their energies agreed within 0.13 meV per atom in nine of ten, but about one magnetic run in fifty ended in another state."}}, "run_times": {"relaxation_and_ground_state": ["The learned potential PET-OMat, first guess at the structure, which DFT may not use (12 atoms): 12 s on 4 vCPUs (AMD EPYC).", "Our DFT code, r²SCAN+rVV10 single point (12 atoms, 24 k-points, spin-polarised): 34 s on 4 vCPUs (Intel Xeon).", "Our DFT code, r²SCAN+rVV10 relaxation, 3 runs (12 atoms): from 5 s (36 k-points, 2 steps) to 28 s (24 k-points, 9 steps) on 16 vCPUs, summing to 47 s.", "Our DFT code, r²SCAN+rVV10 single point with band energies (12 atoms, 36 k-points, bands at 60 k-points): 10 s on 16 vCPUs (Intel Xeon).", "Our DFT code, r²SCAN+rVV10 single point with band energies, 3 runs (12 atoms, 36 k-points): from 16 s (bands at 11 k-points) to 27 s (bands at 14 k-points) on 4 vCPUs (Intel Xeon), summing to 62 s.", "Together these used 22 vCPU-minutes."]}}